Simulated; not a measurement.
{"formula": "RbCoPuCl6", "space_group": "P312", "property": "relaxed structure and formation energy", "method": {"name": "r²SCAN+U (U = 2.3 eV on Co and 1 eV on Pu)", "program": "dft", "known_error": "On 18 oxides and halides of Np and Pu in our tests, each left out of the fit of its elements' energies, it missed measured formation enthalpies by 0.04 eV per atom on average, but, partly against estimated enthalpies, it put some halides 0.05 to 0.27 too low."}, "notes": ["A learned potential took the relaxation's first steps, and DFT finished it. No distortion of lower symmetry was looked for, except any that an order of spins or orbitals brings, so the crystal may be unstable against one.", "The values with spin–orbit coupling rest on a further run, with no atom moved and the spins started along c. All the others leave it out.", "The hull is built from a list of measured and predicted phases of these elements, in the same method. Most of those were relaxed by a learned potential and then loosely by DFT, which in a few left the potential's cell as it was.", "The energies of the metals with a U, and of O₂, F₂ and Cl₂, each have a shift that is fitted to measured formation enthalpies.", "The density takes Pu's mass number as 244.", "The formation energy is relative to bcc Rb, Co's fitted energy, Pu's fitted energy and Cl₂'s fitted energy.", "Our list of phases has no other structure of this formula, so none was compared.", "The moments on plutonium are the spins alone, without the orbital moment, which opposes the spin and is usually as large or larger. The real moments on plutonium, and their order, may be quite different, or they may vanish. With five 5f electrons plutonium's real moment is about 1 μB at most, and with six it is zero, so a larger spin here doesn't mean a larger real moment.", "Plutonium has no stable isotope, so this crystal is radioactive.", "The formation energy isn't corrected for spin–orbit coupling.", "In our tests on five chlorides and bromides, the gap in r²SCAN with a U was up to 1.5 eV too narrow.", "With spin–orbit coupling a gap in r²SCAN+U is usually too narrow, so it needn't be nearer the real one than the gap without.", "r²SCAN+U can choose the wrong magnetic order, or give one to a crystal that really has none."], "caution": "Some of these results are doubtful; see the notes after them.", "structure": {"cell": {"a": 6.796, "c": 7.236}, "sites": [["Rb", "1a", 0, 0, 0], ["Co", "1d", "1/3", "2/3", 0.5], ["Pu", "1f", "2/3", "1/3", 0.5], ["Cl", "6l", 0.029, 0.3775, 0.6986]], "relaxed_in": "r²SCAN+U (U = 2.3 eV on Co and 1 eV on Pu)", "before_relaxation": {"source": "a calculated one from the Alexandria database", "space_group": "P312", "cell": {"a": 6.625, "c": 7.545}, "sites": [["Rb", "1a", 0, 0, 0], ["Co", "1d", "1/3", "2/3", 0.5], ["Pu", "1f", "2/3", "1/3", 0.5], ["Cl", "6l", 0.0254, 0.373, 0.6932]]}}, "values": {"formation_energy_eV_per_atom": -1.935, "energy_above_hull_meV_per_atom": 41, "band_gap_eV": 1.88, "gap_is_direct": true, "least_direct_gap_eV": 1.88, "density_g_per_cm3": 3.45, "volume_Å3_per_atom": 32.16, "magnetic_order": "ferrimagnetic", "kind_of_order_is_decided_in_this_method": false, "net_moment_μB_per_formula_unit": 2.0, "band_gap_with_spin_orbit_eV": 1.66, "dimensions_of_bonding": 3, "is_polar": false, "nearest_neighbours_Å": {"Co–Cl": 2.48, "Pu–Cl": 2.73, "Rb–Cl": 3.3}, "neighbours": {"Rb": "6 Cl at 3.30 Å [RbCl₆ octahedron, angles 81 to 103°]", "Co": "6 Cl at 2.48 Å [CoCl₆ octahedron]", "Pu": "6 Cl at 2.73 Å [PuCl₆ octahedron, angles 78 to 95°]", "Cl": "1 Co at 2.48 Å, 1 Pu at 2.73 Å and 1 Rb at 3.30 Å"}, "shortest_distances_of_other_pairs_Å": {"Co–Pu": 3.92}, "lowest_mixture_of_other_formulas": [{"formula": "Rb2PuCl5", "space_group": "Pnma", "share_of_atoms": 0.444, "formation_energy_eV_per_atom": -2.41, "structure_is_from": "the Materials Project"}, {"formula": "CoCl2", "space_group": "R-3m", "share_of_atoms": 0.333, "formation_energy_eV_per_atom": -1.074, "structure_is_from": "the Materials Project"}, {"formula": "PuCl3", "space_group": "P6_3/m", "share_of_atoms": 0.222, "formation_energy_eV_per_atom": -2.461, "structure_is_from": "the Materials Project"}], "energy_above_that_mixture_meV_per_atom": 41}, "notes_on_the_results": {"notes": ["Through its 6 Cl, Co shares edges with 3 Pu. Through its 6 Cl, Pu shares edges with 3 Co. That count leaves out Rb.", "The magnetic order is undecided, since the lowest states are too close to rank with confidence.", "An order of the f orbitals shifts atoms by up to 0.02 Å, which is averaged out in the structure that is given.", "Occupations of the d and f shells' natural orbitals, out of 1 for each spin, with U = 2.3 eV on Co and 1 eV on Pu: Co, majority 1.00 × 5 and minority 0.99 × 2, 0.13, 0.12, 0.03; Pu, majority 1.00, 0.99 × 4, 0.08, 0.06 and minority 0.05, 0.04, 0.03, 0.02, 0.01 × 2, 0.00. These 5f orbitals are found without spin–orbit coupling, which would mix them, so the real states are combinations of them.", "The electrons with a U may settle in several states, and this is the lowest that a search found in this cell. The orbitals with a U have less symmetry than the starting structure, and the atoms were free to follow.", "The band gap is direct, at M. Both edges of the gap belong to the majority spin."]}, "run_times": {"relaxation_and_ground_state": ["The learned potential PET-OMat, first guess at the structure, which DFT may not use (9 atoms): 11 s on 4 vCPUs (AMD EPYC).", "r²SCAN+U single point, 20 runs (spin-polarised): from 24 s (9 atoms, 3×3×3 k-mesh, light settings) to 8.5 min (9 atoms, 48 k-points) on 4 vCPUs (Intel Xeon), summing to 36 min.", "r²SCAN+U search for the lowest filling of the orbitals, 3 runs (9 atoms, 12 k-points, spin-polarised, light settings): 31 s to 3.8 min each on 4 vCPUs (Intel Xeon), summing to 7.5 min.", "r²SCAN+U relaxation (9 atoms, 48 k-points, spin-polarised, 9 steps): 7.4 min on 4 vCPUs (Intel Xeon).", "r²SCAN+U relaxation, 6 runs (spin-polarised): from 66 s (9 atoms, 32 k-points, 3 steps) to 4.6 min (9 atoms, 192 k-points, 4 steps) on 16 vCPUs (Intel Xeon), summing to 16 min.", "r²SCAN+U single point with band energies, 2 runs (9 atoms, 192 k-points, spin-polarised): 59 s (bands at 78 k-points) and 74 s (bands at 36 k-points) on 16 vCPUs (Intel Xeon).", "r²SCAN+U single point with band energies (9 atoms, 3×3×3 k-mesh, bands at 15 k-points, spin-polarised): 55 s on 4 vCPUs (Intel Xeon).", "r²SCAN+U+SOC single point with band energies, 2 runs (9 atoms, 3×3×3 k-mesh): 2.1 min (bands at 15 k-points) and 12 min (with a search for the band edges over many further k-points) on 16 vCPUs (Intel Xeon).", "Together these used 12 vCPU-hours."]}}